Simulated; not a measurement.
{"molecule": "ScCl2(OMe)", "what": "How dichloro(methoxo)scandium ionises, takes up an electron and breaks into ions, in the gas", "formula": "CH3Cl2OSc", "ligands": {"OMe": "methoxo"}, "about": "Each species is calculated as one molecule in vacuum, in its lowest form found. Molecules are chosen to fill series, and some have never been made.", "series": ["The ions of MCl2(OMe), in the gas", "The ions of ScCl2X, in the gas", "The ions of ScCl₃₋ₙ(OMe)ₙ, in the gas", "Ions by the loss of Cl from MCl2(OMe), in the gas", "Ions by the loss of Cl from ScCl2X, in the gas", "Ions by the loss of OMe from MCl2(OMe), in the gas", "Ions by the loss of X from ScCl2X, in the gas"], "method": {"program": "PySCF 2.15.1, with density fitting. Our own code converges most of its orbitals, by direct minimisation, moves the atoms, and does some of its sums in a faster order.", "structures": "Relaxed in ωB97X-D3(BJ) and def2-TZVP (def2-SVP on C and H past 12 atoms), with core potentials beyond Kr, and with diffuse s and p functions for an anion. Differences of its forces gave the harmonic vibrations. Hirshfeld's charges and spins rest on spherical, spin-restricted Hartree–Fock atoms in their ground configurations, with fractional fillings.", "search": "A neutral's shapes, conformers and spins were searched with the learned potential OrbMol-v2, and then with DFT. Each ion was relaxed in its likely spins, first in def2-SVP, from the neutral's structure, from forms that the potential proposed and, with up to 8 atoms, from stretched and bent ones. It's the lowest form that any start reached, even if its bonds changed. Other isomers weren't searched for, and may lie lower.", "energies": "Differences of single points on those structures, with all electrons and scalar relativity (X2C), in x2c-TZVPPall with diffuse s, p and d functions (on H, x2c-TZVPall with a diffuse s). Each electronic state is the lowest found in ωB97X-D3(BJ), and the other methods start from it. Open shells are unrestricted, and so is a singlet where that was found to lower it. The main method is ωB97M-V, whose VV10 term is added after convergence, and B2GP-PLYP is a double hybrid. Each species has the spin that is lowest in ωB97M-V, unless all three other functionals put another lower. PBE0, and r²SCAN more so, tend to spread a hole or an extra electron too widely, which makes such ions too stable. An anion counts only if it holds its electron, in ωB97M-V and at its own structure, since the energy of one that doesn't depends on the basis.", "CCSD(T)": "On BHandHLYP's determinant of the same state, in x2c-QZVPPall with diffuse s to f functions (on H, x2c-TZVPPall with diffuse s and p). The empty orbitals are cut to the natural ones with fillings over about 10⁻⁴, and MP2 adds the rest. The valence is correlated, with the outer core of groups 1 to 12 and the filled d shell of groups 13 and 14. It isn't extrapolated to a complete basis.", "shared_terms": "Every method's value includes the same spin–orbit shift, from two-component X2C with Boettger's screening, in a split-valence basis, with 30% exact and 70% non-collinear Slater exchange, whose spin part is scaled where a transition metal's spin would otherwise change. In tests that scaling itself lowered a state by up to 0.14 eV (2% of an ionisation energy), and which states had it isn't recorded. The shift can also miss much of a degenerate level's lowering, which matters most in small radicals of heavy metals. Adiabatic values and thresholds are for 0 K, with the same unscaled zero-point energies. Vertical ones have none. An affinity is positive where the anion lies below the neutral.", "neutrals_whose_search_was_refined_in_PBE0-D3(BJ)_in_dft": ["ScCl2(OMe)", "ScCl2", "OCH3"]}, "checks_against_measurements": ["On 24 measured vertical ionisation energies of transition metals' compounds (d⁰ and d¹⁰ halides and oxides, metallocenes and two carbonyls), ωB97M-V is off by a mean of 0.22 eV (2.3%), which passes the limit of 5% that was set beforehand, as do its trends. It had no case like this one, so this counts as unchecked.", "On 23 measured adiabatic ionisation energies of transition metals' compounds (small oxides, carbonyls, Cp compounds and three monofluorides), ωB97M-V is off by a mean of 0.22 eV (2.9%), which passes the limit of 5% that was set beforehand, as do its trends. It had no case like this one, so this counts as unchecked.", "On 36 measured adiabatic electron affinities of transition metals' compounds (mostly oxides and carbonyls, with only two halides), ωB97M-V is off by a mean of 0.20 eV (9.8%), which passes the limit of 12% that was set beforehand, as do its trends. It had no case like this one, so this counts as unchecked.", "On 14 measured vertical detachment energies (two thirds of them of metal halides' closed-shell anions), ωB97M-V is off by a mean of 0.13 eV (2.7%), but that is too few to judge. It gave no value for 1 more. Its mean signed error is -2.0%, and its largest is 0.22 eV. Its differences between related molecules are 17% off, and 5 of the 5 that are clearly not zero have the right sign. The other methods' mean errors are PBE0-D3(BJ) 11.1% on 14, r²SCAN-D4 15.0% on 14, B2GP-PLYP-D3(BJ) 5.4% on 14, CCSD(T) 1.2% on 14.", "On 16 measured thresholds of dissociative ionisation (of halomethanes, three hydrides and three carbonyls), ωB97M-V is off by a mean of 0.25 eV (2.1%), which passes the limit of 3% that was set beforehand, as do its trends. It had no case like this one, so this counts as unchecked.", "Vertical affinities and the other thresholds have no check of their own."], "check_of_the_search": "120 of these molecules, of up to 25 atoms, were drawn at random and calculated again from other starts, with twice the search. Of 63 main-group ones, 59 kept their ionisation energies and adiabatic affinity within 0.05 eV (about 0.5% of an ionisation energy), and in 1 a value changed by over 0.2 eV or only one search found the ion. Of 57 with a transition metal, 54 kept their ionisation energies and adiabatic affinity within 0.05 eV (about 0.5% of an ionisation energy), and in none a value changed by over 0.2 eV or only one search found the ion.", "check_in_a_second_code": "Psi4 1.11 repeated ωB97M-V's single points for 56 small molecules drawn at random, from its own first guess and with no search for the electronic state. Of 99 adiabatic ionisation energies and affinities, 88 agree within 0.02 eV (about 0.2% of an ionisation energy, or 1% of an affinity), and 9 differ by over 0.1 eV. In 8 of those Psi4's total energies are the higher, as they would be if it stopped in a higher state. The median difference is 0.3 meV. ", "doubts": ["Some of these results are doubtful; see the notes after them."], "ionisation": {"vertical_ionisation_energy": {"eV": {"ωB97M-V": 10.86, "PBE0-D3(BJ)": 10.37, "r²SCAN-D4": 10.04, "B2GP-PLYP-D3(BJ)": 11.0, "CCSD(T)": 11.04}, "agreement": "They agree on its sign, and span 1.00 eV (9% of ωB97M-V's).", "of_which_eV": {"spin–orbit": 0.0}}, "adiabatic_ionisation_energy": {"eV": {"ωB97M-V": 10.08, "PBE0-D3(BJ)": 9.91, "r²SCAN-D4": 9.77, "B2GP-PLYP-D3(BJ)": 10.21, "CCSD(T)": 10.28}, "agreement": "They agree on its sign, and span 0.51 eV (5% of ωB97M-V's).", "of_which_eV": {"zero-point": -0.1, "spin–orbit": 0.0}}, "the_ion's_relaxation_from_the_neutral's_structure_in_ωB97M-V_eV": -0.68, "the_orbital_that_is_emptied_in_ωB97M-V": {"percent_on": {"O 2p": 54, "Cl 3p": 28, "H 1s": 10, "C 2p": 6}, "rms_radius_Å": 2.2, "without_that_electron_it_is_a": "doublet"}}, "attachment": {"vertical_electron_affinity": {"eV": {"ωB97M-V": 0.94, "PBE0-D3(BJ)": 1.02, "r²SCAN-D4": 1.03, "B2GP-PLYP-D3(BJ)": 0.9, "CCSD(T)": 0.91}, "agreement": "They agree on its sign, and span 0.13 eV (14% of ωB97M-V's).", "of_which_eV": {"spin–orbit": 0.0}}, "adiabatic_electron_affinity": {"eV": {"ωB97M-V": 1.24, "PBE0-D3(BJ)": 1.23, "r²SCAN-D4": 1.25, "B2GP-PLYP-D3(BJ)": 1.12, "CCSD(T)": 1.1}, "agreement": "They agree on its sign, and span 0.15 eV (12% of ωB97M-V's).", "of_which_eV": {"zero-point": 0.05, "spin–orbit": 0.0}}, "anion's_vertical_detachment_energy": {"eV": {"ωB97M-V": 1.46, "PBE0-D3(BJ)": 1.48, "r²SCAN-D4": 1.45, "B2GP-PLYP-D3(BJ)": 1.35, "CCSD(T)": 1.35}, "agreement": "They agree on its sign, and span 0.13 eV (9% of ωB97M-V's).", "of_which_eV": {"spin–orbit": 0.0}}, "the_ion's_relaxation_from_the_neutral's_structure_in_ωB97M-V_eV": -0.25, "the_extra_electron's_orbital_in_the_relaxed_anion_in_ωB97M-V": {"percent_on": {"Sc 3d": 55, "Sc 4s": 30, "beyond the free atoms' filled and partly filled shells": 15}, "rms_radius_Å": 1.8, "without_that_electron_it_is_a": "singlet"}}, "breaking": {"a_threshold_is": "The least energy that an electron has to bring, for two parts at rest in their lowest forms. An ion can appear later than that, since no barrier or rate of breaking is calculated, and attachment happens only at the molecule's resonances, which aren't calculated either. A negative threshold means that the step gives out energy. To break a bond into neutrals or an ion pair, an electron usually has to excite the molecule first, which can take several eV more than the energy given. Only the breaks that are listed were calculated, and another, such as one within a ligand or the loss of H2 or HX, may need less.", "breaks": [{"parts": [{"species": "ScCl(OMe)", "name": "chloro(methoxo)scandium", "spins": {"ScCl(OMe)": "doublet", "ScCl(OMe)⁺": "singlet", "ScCl(OMe)⁻": "singlet"}, "in_ωB97M-V_eV": {"adiabatic ionisation energy": 6.36, "adiabatic electron affinity": 1.01}}, {"species": "Cl", "name": "chlorine atom", "spins": {"Cl": "doublet", "Cl⁺": "triplet", "Cl⁻": "singlet"}, "in_ωB97M-V_eV": {"adiabatic ionisation energy": 12.99, "adiabatic electron affinity": 3.59}}], "thresholds": [{"bond dissociation energy at 0 K": "ScCl2(OMe) → ScCl(OMe) + Cl", "eV": {"ωB97M-V": 5.23, "PBE0-D3(BJ)": 5.19, "r²SCAN-D4": 5.29, "B2GP-PLYP-D3(BJ)": 5.26, "CCSD(T)": 5.31}, "agreement": "They agree on its sign, and span 0.12 eV (2% of ωB97M-V's).", "of_which_eV": {"zero-point": -0.05, "spin–orbit": -0.04}}, {"dissociative ionisation": "e⁻ + ScCl2(OMe) → ScCl(OMe)⁺ + Cl + 2 e⁻", "eV": {"ωB97M-V": 11.59, "PBE0-D3(BJ)": 11.53, "r²SCAN-D4": 11.52, "B2GP-PLYP-D3(BJ)": 11.62, "CCSD(T)": 11.68}, "agreement": "They agree on its sign, and span 0.16 eV (1% of ωB97M-V's).", "of_which_eV": {"zero-point": -0.02, "spin–orbit": -0.04}, "dissociation_energy_of_ScCl2(OMe)⁺_into_these_in_ωB97M-V_eV": 1.51}, {"dissociative ionisation": "e⁻ + ScCl2(OMe) → ScCl(OMe) + Cl⁺ + 2 e⁻", "eV": {"ωB97M-V": 18.22, "PBE0-D3(BJ)": 18.16, "r²SCAN-D4": 18.32, "B2GP-PLYP-D3(BJ)": 18.15, "CCSD(T)": 18.21}, "agreement": "They agree on its sign, and span 0.17 eV (1% of ωB97M-V's).", "of_which_eV": {"zero-point": -0.05, "spin–orbit": -0.01}, "dissociation_energy_of_ScCl2(OMe)⁺_into_these_in_ωB97M-V_eV": 8.13}, {"dissociative attachment": "e⁻ + ScCl2(OMe) → ScCl(OMe)⁻ + Cl", "eV": {"ωB97M-V": 4.22, "PBE0-D3(BJ)": 4.32, "r²SCAN-D4": 4.36, "B2GP-PLYP-D3(BJ)": 4.29, "CCSD(T)": 4.2}, "agreement": "They agree on its sign, and span 0.16 eV (4% of ωB97M-V's).", "of_which_eV": {"zero-point": -0.07, "spin–orbit": -0.04}, "dissociation_energy_of_ScCl2(OMe)⁻_into_these_in_ωB97M-V_eV": 5.46}, {"dissociative attachment": "e⁻ + ScCl2(OMe) → ScCl(OMe) + Cl⁻", "eV": {"ωB97M-V": 1.64, "PBE0-D3(BJ)": 1.67, "r²SCAN-D4": 1.72, "B2GP-PLYP-D3(BJ)": 1.75, "CCSD(T)": 1.79}, "agreement": "They agree on its sign, and span 0.15 eV (9% of ωB97M-V's).", "of_which_eV": {"zero-point": -0.05, "spin–orbit": 0.0}, "dissociation_energy_of_ScCl2(OMe)⁻_into_these_in_ωB97M-V_eV": 2.88}, {"ion pair": "e⁻ + ScCl2(OMe) → ScCl(OMe)⁺ + Cl⁻ + e⁻", "eV": {"ωB97M-V": 8.0, "PBE0-D3(BJ)": 8.01, "r²SCAN-D4": 7.95, "B2GP-PLYP-D3(BJ)": 8.11, "CCSD(T)": 8.16}, "agreement": "They agree on its sign, and span 0.21 eV (3% of ωB97M-V's).", "of_which_eV": {"zero-point": -0.02, "spin–orbit": 0.0}}]}, {"parts": [{"species": "ScCl2", "name": "scandium dichloride", "spins": {"ScCl2": "doublet", "ScCl2⁺": "singlet", "ScCl2⁻": "singlet"}, "in_ωB97M-V_eV": {"adiabatic ionisation energy": 7.17, "adiabatic electron affinity": 1.57}}, {"species": "OCH3", "name": "methoxy radical", "spins": {"OCH3": "doublet", "OCH3⁺": "singlet", "OCH3⁻": "singlet"}, "in_ωB97M-V_eV": {"adiabatic ionisation energy, to OCH3⁺ (rearranged)": 7.17, "adiabatic electron affinity": 1.46}, "notes": ["OCH3⁺ has 1 stretched or broken C–H bond (1.89 Å) and 1 new O–H contact at a bonding distance (0.98 Å).", "In the search's def2-SVP, the lowest form with the neutral's bonds is a triplet 3.5 eV higher, which may not be a minimum."]}], "thresholds": [{"bond dissociation energy at 0 K": "ScCl2(OMe) → ScCl2 + OCH3", "eV": {"ωB97M-V": 4.97, "PBE0-D3(BJ)": 4.97, "r²SCAN-D4": 4.99, "B2GP-PLYP-D3(BJ)": 5.3, "CCSD(T)": 5.51}, "agreement": "They agree on its sign, and span 0.54 eV (11% of ωB97M-V's).", "of_which_eV": {"zero-point": -0.15, "spin–orbit": 0.0}}, {"dissociative ionisation": "e⁻ + ScCl2(OMe) → ScCl2⁺ + OCH3 + 2 e⁻", "eV": {"ωB97M-V": 12.14, "PBE0-D3(BJ)": 11.99, "r²SCAN-D4": 11.92, "B2GP-PLYP-D3(BJ)": 12.31, "CCSD(T)": 12.43}, "agreement": "They agree on its sign, and span 0.51 eV (4% of ωB97M-V's).", "of_which_eV": {"zero-point": -0.13, "spin–orbit": 0.0}, "dissociation_energy_of_ScCl2(OMe)⁺_into_these_in_ωB97M-V_eV": 2.06}, {"dissociative ionisation": "e⁻ + ScCl2(OMe) → ScCl2 + OCH3⁺ (rearranged) + 2 e⁻", "eV": {"ωB97M-V": 12.15, "PBE0-D3(BJ)": 12.34, "r²SCAN-D4": 12.43, "B2GP-PLYP-D3(BJ)": 12.47, "CCSD(T)": 12.65}, "agreement": "They agree on its sign, and span 0.50 eV (4% of ωB97M-V's).", "of_which_eV": {"zero-point": -0.04, "spin–orbit": 0.0}, "dissociation_energy_of_ScCl2(OMe)⁺_into_these_in_ωB97M-V_eV": 2.06}, {"dissociative attachment": "e⁻ + ScCl2(OMe) → ScCl2⁻ + OCH3", "eV": {"ωB97M-V": 3.4, "PBE0-D3(BJ)": 3.48, "r²SCAN-D4": 3.55, "B2GP-PLYP-D3(BJ)": 3.68, "CCSD(T)": 3.75}, "agreement": "They agree on its sign, and span 0.35 eV (10% of ωB97M-V's).", "of_which_eV": {"zero-point": -0.16, "spin–orbit": 0.0}, "dissociation_energy_of_ScCl2(OMe)⁻_into_these_in_ωB97M-V_eV": 4.64}, {"dissociative attachment": "e⁻ + ScCl2(OMe) → ScCl2 + OCH3⁻", "eV": {"ωB97M-V": 3.51, "PBE0-D3(BJ)": 3.6, "r²SCAN-D4": 3.6, "B2GP-PLYP-D3(BJ)": 3.8, "CCSD(T)": 3.97}, "agreement": "They agree on its sign, and span 0.46 eV (13% of ωB97M-V's).", "of_which_eV": {"zero-point": -0.18, "spin–orbit": 0.0}, "dissociation_energy_of_ScCl2(OMe)⁻_into_these_in_ωB97M-V_eV": 4.75}, {"ion pair": "e⁻ + ScCl2(OMe) → ScCl2⁻ + OCH3⁺ (rearranged) + e⁻", "eV": {"ωB97M-V": 10.58, "PBE0-D3(BJ)": 10.84, "r²SCAN-D4": 10.99, "B2GP-PLYP-D3(BJ)": 10.85, "CCSD(T)": 10.89}, "agreement": "They agree on its sign, and span 0.41 eV (4% of ωB97M-V's).", "of_which_eV": {"zero-point": -0.05, "spin–orbit": 0.0}}]}], "notes": ["In ωB97M-V the lowest dissociative ionisation here is e⁻ + ScCl2(OMe) → ScCl(OMe)⁺ + Cl + 2 e⁻, at 11.59 eV. It's the lowest in the other methods too.", "In ωB97M-V the lowest dissociative attachment here is e⁻ + ScCl2(OMe) → ScCl(OMe) + Cl⁻, at 1.64 eV. It's the lowest in the other methods too."]}, "structures": [{"species": "ScCl2(OMe)", "spin": "singlet", "in_ωB97X-D3(BJ)": {"parts": [{"part": "Sc", "count": 1, "Hirshfeld_charge_e": 0.75}, {"part": "Cl", "count": 2, "distances_Å": {"Sc–Cl": 2.302}, "Hirshfeld_charge_e": -0.28}, {"part": "OMe", "count": 1, "distances_Å": {"Sc–O": 1.82}, "Hirshfeld_charge_e": -0.2}], "angles_degrees": {"Cl–Sc–Cl": [123], "Cl–Sc–O": [119]}, "zero_point_energy_eV": 1.205, "harmonic_wavenumbers_cm⁻¹": "54 59 66 96 172 182 363 477 600 1184 1186 1220 1488 1503 1505 3044 3119 3120", "atoms_Å": "Sc 0.000 0.000 0.000; Cl -0.880 -1.904 0.949; Cl -1.067 2.040 0.072; C 2.821 -0.245 -1.540; O 1.596 -0.119 -0.867; H 2.832 0.398 -2.424; H 2.974 -1.283 -1.851; H 3.642 0.050 -0.880"}}, {"species": "ScCl2(OMe)⁺", "spin": "doublet", "⟨S²⟩_in_ωB97M-V": 0.75, "starts_relaxed": {"by the learned potential": 22, "by DFT": 7}, "in_ωB97X-D3(BJ)": {"parts": [{"part": "Sc", "count": 1, "Hirshfeld_charge_e": 0.89, "Hirshfeld_spin": 0.01}, {"part": "Cl", "count": 2, "distances_Å": {"Sc–Cl": 2.212}, "Hirshfeld_charge_e": -0.13, "Hirshfeld_spin": 0.02}, {"part": "OMe", "count": 1, "distances_Å": {"Sc–O": 2.089}, "Hirshfeld_charge_e": 0.37, "Hirshfeld_spin": 0.96}], "angles_degrees": {"Cl–Sc–Cl": [121], "Cl–Sc–O": [105, 107]}, "zero_point_energy_eV": 1.105, "harmonic_wavenumbers_cm⁻¹": "42 50 74 90 134 146 361 464 532 827 936 1096 1295 1318 1502 2784 3042 3126", "atoms_Å": "Sc 0.000 0.000 0.000; Cl -0.764 -2.060 -0.262; Cl -1.170 1.740 -0.704; C 2.477 -0.019 -2.210; O 1.821 0.038 -1.023; H 1.850 0.253 -3.064; H 2.729 -1.109 -2.322; H 3.452 0.479 -2.150"}}, {"species": "ScCl2(OMe)⁻", "spin": "doublet", "⟨S²⟩_in_ωB97M-V": 0.75, "starts_relaxed": {"by the learned potential": 22, "by DFT": 7}, "in_ωB97X-D3(BJ)": {"parts": [{"part": "Sc", "count": 1, "Hirshfeld_charge_e": 0.22, "Hirshfeld_spin": 0.94}, {"part": "Cl", "count": 2, "distances_Å": {"Sc–Cl": 2.418}, "Hirshfeld_charge_e": -0.42, "Hirshfeld_spin": 0.02}, {"part": "OMe", "count": 1, "distances_Å": {"Sc–O": 1.914}, "Hirshfeld_charge_e": -0.39, "Hirshfeld_spin": 0.03}], "angles_degrees": {"Cl–Sc–Cl": [122], "Cl–Sc–O": [119]}, "zero_point_energy_eV": 1.158, "harmonic_wavenumbers_cm⁻¹": "42 48 68 81 111 148 280 373 496 1188 1188 1234 1482 1500 1500 2952 2990 2990", "atoms_Å": "Sc 0.000 0.000 0.000; Cl -0.698 -2.220 0.657; Cl -1.249 1.966 0.650; C 2.770 0.298 -1.750; O 1.604 0.199 -1.026; H 2.674 1.013 -2.584; H 3.066 -0.672 -2.184; H 3.611 0.642 -1.124"}}], "notes_on_the_results": {"doubts": ["ωB97M-V is 0.54 eV from CCSD(T) for ScCl2(OMe) → ScCl2 + OCH3 (and over 0.35 eV for 2 more thresholds), so the main value is unsure.", "In the reference determinant of CCSD(T), ScCl(OMe)⁻ is a mixture of spins (⟨S²⟩ is 0.35, against 0.00 for a pure singlet), which makes CCSD(T) less sure.", "In the reference determinant of CCSD(T), ScCl2⁻ is a mixture of spins (⟨S²⟩ is 0.34, against 0.00 for a pure singlet), which makes CCSD(T) less sure."]}, "run_times": ["ωB97X-D3(BJ) relaxations of a neutral species, with its vibrations, and its single points in four functionals and with spin–orbit coupling, and its ions at that structure, its Hartree–Fock orbitals and its dipole in small fields, in PySCF, 5 runs (1 to 8 atoms): 20 to 809 s each on 4 vCPUs (AMD EPYC, Intel Xeon).", "CCSD(T) in a quadruple-zeta basis, in PySCF, 6 runs (8 atoms): 228 to 1,553 s each on 16 vCPUs (AMD EPYC, Intel Xeon).", "search over the ions' shapes, conformers and spins, with the learned potential OrbMol-v2, 4 runs (3 to 8 atoms): 20 to 34 s each on 4 vCPUs (AMD EPYC).", "ωB97X-D3(BJ) relaxations of a cation, with its vibrations, and its single points in four functionals and with spin–orbit coupling, in PySCF, 5 runs (1 to 8 atoms): 14 to 1,211 s each on 4 vCPUs (AMD EPYC).", "ωB97X-D3(BJ) relaxations of an anion, with its vibrations, and its single points in four functionals and with spin–orbit coupling, in PySCF, 5 runs (1 to 8 atoms): 13 to 1,260 s each on 4 vCPUs (AMD EPYC).", "search over shapes, conformers and spins, with the learned potential OrbMol-v2 (7 atoms): 25 s on 4 vCPUs (AMD EPYC).", "CCSD(T) in a quadruple-zeta basis, in PySCF, 9 runs (3 to 7 atoms): 49 to 1,089 s each on 8 vCPUs (AMD EPYC).", "CCSD(T) in a quadruple-zeta basis, in PySCF, 6 runs (1 to 5 atoms): 6 to 30 s each on 4 vCPUs (AMD EPYC)."]}